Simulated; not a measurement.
{"formula": "La3GeN", "space_group": "Pm-3m", "property": "relaxed structure and formation energy", "method": {"name": "r²SCAN+rVV10", "program": "dft", "known_error": "On compounds with a large volume per atom in our tests, it missed measured formation enthalpies by 0.06 eV per atom and volumes by 1.7% on average. Its competing phases and elements may have used any of our builds. Put on one zero, their energies agreed within 0.13 meV per atom in nine of ten, but about one magnetic run in fifty ended in another state."}, "notes": ["A learned potential took the relaxation's first steps, and DFT finished it. No distortion of lower symmetry was looked for, except any that an order of spins or orbitals brings, so the crystal may be unstable against one.", "The hull is built from a list of measured and predicted phases of these elements, in the same method. Most of those were relaxed by a learned potential and then loosely by DFT, which in a few left the potential's cell as it was.", "The states at the Fermi level are averaged over about 0.1 eV.", "The formation energy is relative to double hcp La, diamond Ge and N₂ molecules."], "values": {"formation_energy_eV_per_atom": -1.069, "energy_above_hull_meV_per_atom": 35, "cohesive_energy_eV_per_atom": 5.38, "band_gap_eV": 0.0, "states_at_fermi_level_per_eV_per_atom": 0.6, "unenhanced_sommerfeld_coefficient_mJ_per_K2_per_mol_of_atoms": 1.41, "density_g_per_cm3": 6.67, "volume_Å3_per_atom": 25.08, "magnetic_order": "none", "list_of_orders": [{"order": "parallel spins", "energy_meV_per_magnetic_atom": -2.5}, {"order": "no moments", "energy_meV_per_magnetic_atom": 0}], "dimensions_of_bonding": 3, "is_polar": false, "nearest_neighbours_Å": {"La–N": 2.5, "La–Ge": 3.54}, "neighbours": {"La": "2 N at 2.50 Å (180° apart), 8 La at 3.54 Å and 4 Ge at 3.54 Å", "Ge": "12 La at 3.54 Å [cuboctahedron]", "N": "6 La at 2.50 Å [NLa₆ octahedron]"}, "lowest_mixture_of_other_formulas": [{"formula": "La4Ge3", "space_group": "I-43d", "share_of_atoms": 0.467, "formation_energy_eV_per_atom": -0.979, "structure_is_by_analogy": true}, {"formula": "La4N3", "space_group": "R-3m", "share_of_atoms": 0.467, "formation_energy_eV_per_atom": -1.388, "structure_is_from": "OQMD"}, {"formula": "La", "share_of_atoms": 0.067}], "energy_above_that_mixture_meV_per_atom": 35}, "structure": {"cell": {"a": 5.005}, "sites": [["La", "3c", 0, 0.5, 0.5], ["Ge", "1a", 0, 0, 0], ["N", "1b", 0.5, 0.5, 0.5]], "relaxed_in": "r²SCAN+rVV10", "before_relaxation": {"source": "a calculated one, made by putting other elements into a structure from the Materials Project or the Crystallography Open Database and relaxing it with the learned potential PET-OMat", "space_group": "Pm-3m", "cell": {"a": 5.027}, "sites": [["La", "3c", 0, 0.5, 0.5], ["Ge", "1a", 0, 0, 0], ["N", "1b", 0.5, 0.5, 0.5]]}}, "notes_on_the_results": {"notes": ["Another structure of this formula, one from OQMD in space group P4/mbm, lies 9 meV per atom below the crystal. That structure has a formation energy of −1.079 eV per atom and 25.0 Å³ per atom, and is listed with 10 atoms in its primitive cell. On its own mesh of k-points, that structure's gap is zero in r²SCAN+rVV10 (a full calculation may find another magnetic order, and a gap that differs by about 1 eV).", "The relaxed crystal is itself among the listed phases, one built by analogy with a form of La₃SnN.", "This is the lowest state found from seven collinear starts. The list's distances and energies, per La, are from rougher runs with fewer k-points, on the structure relaxed from parallel spins. With the two compared states relaxed and with the full k-points, the lowest of them loses its moments."]}, "run_times": {"relaxation_and_ground_state": ["The learned potential PET-MAD, first guess at the structure, which DFT may not use (5 atoms): 10 s on 4 vCPUs (Intel Xeon).", "r²SCAN+rVV10 single point, 14 runs: from 4 s (5 atoms, 256 k-points, light settings) to 14 s (5 atoms, 686 k-points, spin-polarised) on 4 vCPUs (AMD EPYC), summing to 2.1 min.", "r²SCAN+rVV10 relaxation, 2 runs (5 atoms, 500 k-points, spin-polarised, 4 steps): 9 to 13 s each on 16 vCPUs (AMD EPYC).", "r²SCAN+rVV10 single point with band energies (5 atoms, 500 k-points, bands at 100 k-points): 9 s on 4 vCPUs (AMD EPYC).", "Together these used 16 vCPU-minutes."]}}